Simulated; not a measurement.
{"formula": "Sr2AcPaO6", "space_group": "P2_1/c", "property": "Bader charges", "method": {"name": "r²SCAN, with Bader's analysis of the density", "program": "our DFT code", "known_error": "In our tests on over 100 crystals, our DFT code's and VASP's mean charges of an element differed by 0.01 e in the median, and by about 0.3 e at most, in perchlorates, where our DFT code's match a calculation with all the electrons."}, "notes": ["A Bader charge is not an oxidation state: in a salt it's usually smaller, and in an alloy it also counts how the atoms share the space.", "Our own script averages the atoms' charges, and gives any maximum of the density on a bond between two like atoms of a non-metal or metalloid to those atoms.", "The values leave out spin–orbit coupling.", "The remaining notes are on the crystal's structure and ground state.", "Few compounds of Pa have been made, so a missing competing phase is likelier than usual.", "Where empty 5f levels set the gap, that in r²SCAN can be far narrower than a hybrid functional's, and we haven't tested it against measurement.", "With spin–orbit coupling a gap in r²SCAN is usually too narrow, so it needn't be nearer the real one than the gap without."], "values": {"mean_charges_e": {"Sr": 1.6, "Ac": 2.24, "Pa": 2.9, "O": -1.39}, "mean_basin_volumes_Å3": {"Sr": 17.6, "Ac": 22.0, "Pa": 15.8, "O": 16.4}}, "structure": {"cell": {"a": 6.115, "b": 6.349, "c": 10.722, "beta": 124.64}, "sites": [["Sr", "4e", 0.2303, 0.0474, 0.7431], ["Ac", "2a", 0, 0, 0], ["Pa", "2d", 0.5, 0, 0.5], ["O", "4e", 0.1529, 0.1762, 0.4452], ["O", "4e", 0.2458, 0.7164, 0.4218], ["O", "4e", 0.3934, 0.0676, 0.2696]], "relaxed_in": "r²SCAN", "starting_structure": "a calculated one from the Alexandria database"}, "ground_state": {"method": "r²SCAN", "program": "our DFT code", "energy_above_hull_meV_per_atom": 21, "magnetic_order": "none"}, "run_times": {"this_property": ["Our DFT code, r²SCAN single point with Bader charges (20 atoms, 120 k-points): 23 s on 16 vCPUs (Intel Xeon)."]}}